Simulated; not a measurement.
{"material": "amorphous SiO₂/largely crystalline HfO₂ with an oxide layer of 75% Al and 25% Zr", "family": "dipole layers between amorphous silica and largely crystalline hafnia", "design": {"dopant": "Al", "codopant": "Zr", "share": 25}, "added_cations_1e14_per_cm2": {"Al": 5.44, "Zr": 1.81}, "method": "Learned potentials made this structure. NEP89 quenched the two films, and PET-MAD relaxed them, and then, with every mass set to 25 u, melted the middle of the stack at 5000 K, held it at 3200 K for 4.5 ps, cooled it to 1400 K in 9 ps and then to 100 K, and relaxed it. r²SCAN at 500 eV (PAW, Γ point, dipole correction) then relaxed it for up to 12 steps, towards 0.12 eV/Å. Atoms tagged 0 stayed where the potentials put them, and those tagged 2 moved as one body. The undoped stacks' and crystalline oxides' values were calculated beforehand in the DFT code, with the same PAW files. A threshold shift is the vacuum step of a blank, which is the same stack with a layer of HfO₂, less this stack's.", "check_against_measurements": "This method missed its check: for six elements, differences between mean shifts were 0.32 V off, where 0.25 was allowed and predicting no change gives 0.44. That supports a large change's direction, and not its size. The other quantities are unchecked. Measured with Al alone, in other stacks: +40 mV for each 10¹⁴/cm² (Suarez-Segovia et al., IEEE Electron Device Letters), and +0.12 V for 0.56 nm of its oxide (Zheng et al., IEEE Transactions on Electron Devices, 2022). No measured shift was compared for Zr.", "limits": "There is no silicon channel, gate metal or fixed charge, and the layer was put at the interface by hand. The potentials have no explicit long-range electrostatics. PET-MAD's energies favour large dipoles more than r²SCAN's do, so it probably exaggerates differences between layers. The slab's free faces can set its gap. The melt's height is fixed by an assumed volume for each oxide, which the added thickness mostly repeats.", "note": "This is one small glass. Its step scatters from glass to glass by 0.6 to 1.2 V, depending on the layer, so only the mean of many is a prediction. A state's shares are as the DFT code divides it among the atoms, and another division would give other shares.", "zero_of_the_shifts": "The blank only adds HfO₂ to HfO₂, which should shift nothing, yet its vacuum step lies 0.26 ± 0.05 V from that of the stack with no layer, for an unknown cause. So the zero of these shifts is unsure by about that much, and those from the blank were mostly more negative than the measured ones.", "threshold_shift_of_all_cells_V": {"mean": 0.137, "standard_error": 0.077, "cells": 126, "mean_from_the_stack_with_no_layer": 0.397}, "r2SCAN": {"vacuum_step_hafnia_less_silica_eV": -1.743, "slab_gap_eV": 3.634, "highest_filled_state_shares": {"O": 0.94, "Si": 0.01, "Hf": 0.02, "Al": 0.03, "Zr": 0.0}, "lowest_empty_state_shares": {"O": 0.39, "Si": 0.0, "Hf": 0.6, "Al": 0.0, "Zr": 0.0}, "threshold_shift_V": 0.041, "largest_force_left_eV_per_angstrom": 0.107, "dopants": {"Al": {"effective_coordination_number": 3.78, "oxygen_bond_angstrom": 1.767, "share_of_its_oxygens_on_Si": 0.35, "share_of_its_oxygens_on_Hf": 0.47}, "Zr": {"effective_coordination_number": 4.52, "oxygen_bond_angstrom": 2.062, "share_of_its_oxygens_on_Si": 0.22, "share_of_its_oxygens_on_Hf": 0.56}}, "Si_O_Si_bridges": 43, "oxygens_on_one_Si": 10, "O_O_bonds": 0}, "structure_from_the_learned_potentials": {"cell_angstrom": [10.5, 10.5, 28.0], "elements": "O O O O O Si Si Si Si O Si Si O O O O O O O O Si Si O O Si Si O O O O Si O O Si Si O O Si O O Si Si Si Si O Si O O O O O O Si Si O O O Si O O O O O Si O O O O O Si O O Hf O Hf Hf Hf Hf O O O O O O O O O O O Hf O O O O O O O O O O O O O O Hf Hf Hf O O O O O Hf Hf Hf O O O O O Hf Hf Hf Hf Hf Hf O Hf O Hf Hf O O O O O Hf Hf O O Hf O O O Al Zr O O O Al O O Zr Al O O Al O Al O Al O O O O", "tags": "011010011110010011100101011000111100001111111011100001110000000000111001221111211121211221222121121212211212212121211212122122221122111121222112111111111111111111111", "positions_angstrom": [[1.5, 6.109, 8.35], [10.308, 10.222, 11.701], [8.372, 1.526, 11.508], [9.453, 1.032, 5.023], [8.842, 8.061, 13.646], [4.208, 8.184, 6.028], [9.647, 2.476, 5.818], [9.017, 7.377, 15.058], [9.683, 9.452, 10.396], [3.967, 9.261, 10.514], [7.312, 4.103, 9.323], [3.072, 6.487, 8.216], [7.533, 4.379, 7.719], [10.35, 4.856, 12.127], [8.498, 3.562, 5.404], [2.8, 2.696, 7.342], [2.319, 1.765, 9.666], [0.632, 3.869, 9.727], [5.607, 7.333, 11.438], [9.347, 2.106, 7.381], [7.524, 4.675, 6.133], [10.021, 4.76, 10.521], [7.769, 8.031, 7.461], [2.573, 4.006, 11.338], [6.704, 9.218, 7.491], [0.194, 7.07, 8.727], [7.208, 5.708, 12.742], [3.265, 4.152, 5.258], [8.193, 6.123, 5.748], [9.105, 8.671, 5.221], [1.598, 2.911, 10.586], [6.128, 2.701, 12.141], [9.282, 0.248, 9.46], [6.844, 1.831, 11.008], [9.963, 10.041, 5.534], [0.976, 9.902, 5.015], [5.645, 8.907, 6.306], [2.952, 1.328, 8.206], [5.956, 0.501, 10.702], [2.46, 5.215, 13.684], [6.056, 5.736, 11.619], [4.094, 7.668, 10.856], [9.86, 1.237, 12.134], [3.118, 5.304, 12.181], [9.862, 6.176, 9.771], [2.338, 2.895, 5.785], [4.639, 5.352, 18.117], [3.865, 6.72, 9.578], [6.399, 5.201, 10.117], [3.351, 7.867, 7.381], [0.69, 3.065, 5.653], [9.98, 10.101, 7.156], [4.397, 5.188, 5.896], [5.029, 10.22, 9.654], [5.89, 9.108, 8.872], [4.711, 5.036, 12.221], [5.934, 4.643, 5.693], [2.359, 10.478, 5.63], [3.961, 5.355, 7.464], [3.424, 9.337, 5.208], [2.252, 0.192, 7.262], [2.692, 1.472, 5.035], [4.458, 0.77, 8.47], [8.807, 7.499, 6.354], [10.143, 7.243, 7.218], [4.354, 6.725, 5.281], [0.236, 8.509, 9.529], [8.64, 4.026, 10.229], [6.752, 2.601, 9.556], [9.003, 0.622, 7.938], [7.481, 0.161, 7.508], [2.973, 6.918, 11.824], [3.964, 4.985, 22.556], [5.114, 3.234, 22.981], [8.166, 8.492, 18.889], [5.508, 3.393, 17.712], [3.494, 5.075, 15.445], [0.114, 10.36, 16.827], [10.364, 3.244, 22.985], [1.475, 10.289, 19.352], [4.415, 8.104, 17.949], [6.8, 3.296, 19.345], [2.672, 3.242, 22.932], [9.418, 6.88, 18.649], [5.435, 4.985, 21.167], [9.591, 8.327, 16.276], [1.778, 6.699, 19.239], [5.434, 8.487, 21.165], [10.361, 10.243, 22.98], [5.336, 10.06, 17.623], [7.919, 10.241, 22.931], [7.961, 8.491, 20.973], [5.435, 1.488, 21.162], [9.216, 2.933, 18.932], [2.669, 10.239, 22.928], [9.27, 10.19, 18.535], [3.982, 3.068, 18.994], [2.713, 1.494, 20.973], [7.668, 6.506, 15.438], [2.712, 8.492, 20.968], [10.302, 6.23, 15.145], [5.111, 10.238, 22.978], [5.109, 6.736, 22.98], [8.678, 3.851, 14.629], [5.902, 6.78, 17.215], [1.3, 10.244, 21.455], [2.729, 1.392, 18.847], [7.962, 4.99, 20.976], [10.36, 6.74, 22.981], [3.993, 10.288, 19.209], [7.917, 6.744, 22.931], [4.372, 1.424, 14.125], [6.553, 3.238, 21.456], [7.986, 1.339, 18.701], [1.303, 3.244, 21.457], [6.339, 1.502, 17.503], [6.925, 6.686, 19.266], [7.964, 1.493, 20.974], [6.803, 10.195, 19.342], [7.921, 3.241, 22.932], [2.87, 4.928, 18.856], [3.962, 8.487, 22.554], [9.212, 8.49, 22.559], [8.314, 4.934, 18.824], [6.549, 6.737, 21.456], [9.215, 4.99, 22.56], [2.668, 6.742, 22.924], [3.967, 1.487, 22.556], [4.788, 6.481, 15.614], [0.405, 6.737, 17.247], [6.55, 10.239, 21.455], [0.184, 8.492, 21.169], [1.496, 3.379, 19.273], [1.069, 1.689, 17.466], [1.327, 8.584, 17.396], [7.003, 4.842, 17.313], [9.216, 1.493, 22.56], [2.718, 8.659, 18.887], [0.185, 1.496, 21.169], [2.713, 4.987, 20.971], [1.298, 6.741, 21.452], [6.898, 1.523, 14.548], [5.785, 4.136, 14.679], [0.183, 4.992, 21.167], [7.265, 5.065, 14.412], [0.136, 4.421, 14.061], [1.415, 3.231, 14.973], [10.144, 4.763, 17.594], [5.242, 9.786, 15.723], [5.687, 2.63, 13.8], [2.154, 5.552, 16.919], [6.476, 9.595, 13.136], [2.705, 1.611, 15.415], [5.78, 0.086, 14.332], [9.734, 1.534, 13.709], [8.389, 8.657, 10.92], [7.654, 8.582, 12.485], [3.589, 0.872, 17.076], [0.206, 3.144, 18.054], [9.062, 1.279, 16.485], [8.556, 1.981, 14.912], [6.922, 8.554, 17.36], [3.891, 3.331, 16.288], [1.351, 0.168, 15.335], [0.644, 2.173, 11.683]]}, "structure_after_r2SCAN": {"cell_angstrom": [10.5, 10.5, 28.0], "elements": "O O O O O Si Si Si Si O Si Si O O O O O O O O Si Si O O Si Si O O O O Si O O Si Si O O Si O O Si Si Si Si O Si O O O O O O Si Si O O O Si O O O O O Si O O O O O Si O O Hf O Hf Hf Hf Hf O O O O O O O O O O O Hf O O O O O O O O O O O O O O Hf Hf Hf O O O O O Hf Hf Hf O O O O O Hf Hf Hf Hf Hf Hf O Hf O Hf Hf O O O O O Hf Hf O O Hf O O O Al Zr O O O Al O O Zr Al O O Al O Al O Al O O O O", "tags": "011010011110010011100101011000111100001111111011100001110000000000111001221111211121211221222121121212211212212121211212122122221122111121222112111111111111111111111", "positions_angstrom": [[1.5, 6.109, 8.35], [10.198, 10.121, 11.688], [8.334, 1.518, 11.412], [9.453, 1.032, 5.023], [8.542, 7.821, 13.317], [4.208, 8.184, 6.028], [9.647, 2.476, 5.818], [8.834, 7.198, 14.733], [9.622, 9.38, 10.342], [4.015, 9.196, 10.533], [7.195, 4.04, 9.269], [3.072, 6.487, 8.216], [7.533, 4.379, 7.719], [10.254, 4.713, 11.986], [8.498, 3.562, 5.404], [2.8, 2.696, 7.342], [2.289, 1.725, 9.64], [0.444, 3.724, 9.576], [5.673, 7.126, 11.451], [9.347, 2.106, 7.381], [7.524, 4.675, 6.133], [9.912, 4.682, 10.4], [7.769, 8.031, 7.461], [2.434, 4.06, 11.1], [6.704, 9.218, 7.491], [0.186, 7.048, 8.716], [7.031, 5.288, 12.788], [3.265, 4.152, 5.258], [8.193, 6.123, 5.748], [9.105, 8.671, 5.221], [1.489, 2.876, 10.46], [6.057, 2.708, 11.97], [9.318, 0.236, 9.447], [6.822, 1.799, 10.89], [9.963, 10.041, 5.534], [0.976, 9.902, 5.015], [5.645, 8.907, 6.306], [2.952, 1.328, 8.206], [5.942, 0.472, 10.653], [2.199, 5.112, 13.495], [5.928, 5.438, 11.652], [4.151, 7.605, 10.859], [9.81, 1.167, 12.014], [2.943, 5.277, 12.064], [9.827, 6.12, 9.701], [2.338, 2.895, 5.785], [4.521, 5.047, 17.496], [3.905, 6.694, 9.563], [6.165, 4.992, 10.101], [3.351, 7.867, 7.381], [0.69, 3.065, 5.653], [9.98, 10.101, 7.156], [4.397, 5.188, 5.896], [5.011, 10.186, 9.631], [5.876, 9.076, 8.858], [4.51, 4.902, 12.268], [5.934, 4.643, 5.693], [2.359, 10.478, 5.63], [3.961, 5.355, 7.464], [3.424, 9.337, 5.208], [2.252, 0.192, 7.262], [2.692, 1.472, 5.035], [4.458, 0.77, 8.47], [8.807, 7.499, 6.354], [10.143, 7.243, 7.218], [4.354, 6.725, 5.281], [0.244, 8.463, 9.538], [8.474, 4.06, 10.222], [6.754, 2.495, 9.407], [9.003, 0.622, 7.938], [7.481, 0.161, 7.508], [2.973, 6.907, 11.784], [3.863, 4.699, 22.04], [5.013, 2.948, 22.464], [8.086, 8.214, 18.379], [5.408, 3.112, 17.118], [3.402, 4.805, 15.105], [0.148, 10.017, 16.624], [10.263, 2.957, 22.468], [1.34, 10.012, 18.726], [4.317, 7.819, 17.492], [6.705, 3.036, 18.797], [2.571, 2.955, 22.415], [9.315, 6.556, 18.223], [5.334, 4.699, 20.65], [9.43, 8.136, 15.959], [1.69, 6.414, 18.77], [5.333, 8.201, 20.648], [10.26, 9.956, 22.463], [5.227, 9.804, 17.189], [7.818, 9.955, 22.414], [7.86, 8.204, 20.456], [5.334, 1.202, 20.645], [9.149, 2.676, 18.532], [2.568, 9.952, 22.411], [9.185, 9.9, 18.189], [3.94, 2.794, 18.539], [2.612, 1.207, 20.456], [7.516, 6.354, 15.245], [2.611, 8.206, 20.451], [10.082, 6.029, 14.797], [5.01, 9.951, 22.461], [5.008, 6.449, 22.463], [8.483, 3.583, 14.555], [5.802, 6.57, 16.734], [1.199, 9.957, 20.938], [2.686, 1.162, 18.351], [7.862, 4.703, 20.459], [10.259, 6.454, 22.464], [3.884, 10.008, 18.78], [7.816, 6.458, 22.414], [4.252, 1.168, 13.781], [6.452, 2.951, 20.938], [7.896, 1.085, 18.198], [1.202, 2.958, 20.94], [6.21, 1.22, 17.007], [6.802, 6.39, 18.738], [7.863, 1.207, 20.457], [6.707, 9.936, 18.849], [7.82, 2.955, 22.415], [2.794, 4.612, 18.36], [3.861, 8.2, 22.037], [9.111, 8.204, 22.042], [8.211, 4.626, 18.325], [6.448, 6.451, 20.939], [9.114, 4.704, 22.043], [2.567, 6.456, 22.407], [3.866, 1.201, 22.039], [4.732, 6.204, 15.107], [0.283, 6.435, 16.814], [6.45, 9.952, 20.938], [0.083, 8.206, 20.652], [1.406, 3.108, 18.77], [1.022, 1.446, 16.992], [1.277, 8.241, 16.886], [6.943, 4.535, 16.755], [9.115, 1.206, 22.043], [2.639, 8.362, 18.39], [0.084, 1.21, 20.652], [2.612, 4.701, 20.454], [1.197, 6.455, 20.935], [6.801, 1.211, 14.21], [5.612, 3.701, 14.724], [0.082, 4.705, 20.65], [7.093, 4.752, 14.505], [-0.076, 4.099, 13.856], [1.318, 2.977, 14.615], [10.033, 4.446, 17.074], [5.089, 9.443, 15.308], [5.573, 2.359, 13.58], [2.022, 5.304, 16.491], [6.231, 9.386, 12.732], [2.493, 1.314, 15.015], [5.603, -0.182, 13.969], [9.702, 1.576, 13.568], [8.286, 8.572, 10.687], [7.34, 8.294, 12.119], [3.46, 0.498, 16.614], [0.093, 2.849, 17.572], [8.932, 1.063, 16.272], [8.4, 1.745, 14.72], [6.806, 8.343, 16.908], [3.558, 3.005, 15.996], [1.159, -0.135, 14.964], [0.604, 2.083, 11.571]]}, "run_times": ["melt and quench of 2 cells with the learned potential PET-MAD, 64 runs (165 atoms): 2,112 to 6,407 s each on 4 vCPUs (AMD EPYC, Intel Xeon).", "r²SCAN relaxation, 128 runs (165 atoms): 99 to 1,020 s each on 16 vCPUs (AMD EPYC, Intel Xeon).", "HSE06 single point, 3 runs (165 atoms): 383 to 416 s each on 16 vCPUs (AMD EPYC)."]}